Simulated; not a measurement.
{"series": "the step X–H + H in a bond of the channel → bare X + H₂, in a cell of charge +1 (X is the site's own atom), at the dangling bonds in a stack of HfSiO₄ on Si(001)", "what_changes": "the site", "about": "These values are gathered from the members' own records, and the series may have further members that aren't given here. A pair of members is compared in the methods that have both. The methods disagree on it if two put it in opposite orders, each by more than any stated margin, and it's otherwise too close to tell if one is within that margin. Signs are counted likewise. A percentage is null where the mean size is within the margin. Agreement between methods doesn't show that they're right.", "quantities": [{"quantity": "the barrier from the start, in eV", "methods_and_checks": ["Plane-wave PAW DFT, with waves that fade out about a cutoff of 510 eV and end at 561, the one k-point (¼, ¼, ¼) and 0.01 eV of Gaussian smearing. A learned potential proposed each route, and r²SCAN and HSE06 each relaxed its ends and its elastic band, unless a member's note says otherwise. The other hybrids are single points on HSE06's path, and the other functionals on r²SCAN's. Each member has its own lowest route, so the partner atoms can differ, as well as what the series changes. A route has a start and an end. Each is this route's own local minimum, with the reactants or the products side by side, and their lowest form can lie well under it. A site alone was relaxed once from the clean stack's structure, with no search for lower forms. Against 10 measured activation energies of H₂'s reaction with dangling bonds and of the H's loss, with zero-point terms, HSE06 was 0.35 eV off on average (16% of their size). That missed our marks, but beat predicting no change between like cases. The others' mean misses were: HISS 0.36 eV (17%), r²SCAN 0.39 eV (18%). At the Si and Ge of a channel, its barriers counted from H₂ in the gas were on average 0.33 eV too low (21%), and its energies to free an H atom 0.48 eV too high (18%). Some of the measured barriers count from H₂ dissolved in the oxide, which could move that first error by 0.1 eV (6%) either way. Those are all in Si, SiGe, SiC or SiO₂, and no other material's, passivant's or step's energy was checked. "], "members": [{"member": "a dangling bond on Si, backed by three Si, at H114, 0.6 Å into the Si from interface 1, the upper (001) face of Si under HfSiO₄", "note": "In HSE06 and r²SCAN the end's H₂ is stretched, so it is bound to the site and not free. In r²SCAN another route's start, with the reactants placed otherwise, lies 0.38 eV under this one's, so the barrier from there is that much higher.", "HSE06": 0.78, "HISS": 0.92, "r²SCAN": 0.76}, {"member": "a dangling bond on Si, backed by three Si, at H126, 0.5 Å into the Si from interface 2, the lower (001) face of Si under HfSiO₄", "note": "In HSE06 and r²SCAN the end's H₂ is stretched, so it is bound to the site and not free.", "HSE06": 0.74, "HISS": 0.88, "r²SCAN": 0.73}, {"member": "a dangling bond on Si, backed by two Si and one O, at H108, 0.7 Å into the Si from interface 1, the upper (001) face of Si under HfSiO₄", "note": "In r²SCAN another route's start, with the reactants placed otherwise, lies 0.44 eV under this one's, so the barrier from there is that much higher.", "HSE06": 0.96, "HISS": 1.13, "r²SCAN": 0.92}, {"member": "a dangling bond on Si, backed by two Si and one O, at H120, 0.6 Å into the Si from interface 2, the lower (001) face of Si under HfSiO₄", "HSE06": 1.65, "HISS": 2.0, "r²SCAN": 1.49}], "agreement": {"margin": 0.05, "all methods": {"on_each_member's_sign": {"agree": 4, "disagree": 0}, "on_each_pair's_order": {"agree": 5, "disagree": 0, "too_close_to_tell": 1}}, "HISS against HSE06": {"on_each_member's_sign": {"agree": 4, "disagree": 0}, "on_each_pair's_order": {"agree": 5, "disagree": 0, "too_close_to_tell": 1}, "mean_difference": 0.2, "mean_absolute_difference_as_percent_of_the_mean_size": 19.4, "mean_absolute_difference_in_changes_between_members_as_percent_of_their_mean_size": 22.7}, "r²SCAN against HSE06": {"on_each_member's_sign": {"agree": 4, "disagree": 0}, "on_each_pair's_order": {"agree": 5, "disagree": 0, "too_close_to_tell": 1}, "mean_difference": -0.0575, "mean_absolute_difference_as_percent_of_the_mean_size": 5.6, "mean_absolute_difference_in_changes_between_members_as_percent_of_their_mean_size": 16.2}}}, {"quantity": "the reverse barrier, in eV", "methods_and_checks": ["Plane-wave PAW DFT, with waves that fade out about a cutoff of 510 eV and end at 561, the one k-point (¼, ¼, ¼) and 0.01 eV of Gaussian smearing. A learned potential proposed each route, and r²SCAN and HSE06 each relaxed its ends and its elastic band, unless a member's note says otherwise. The other hybrids are single points on HSE06's path, and the other functionals on r²SCAN's. Each member has its own lowest route, so the partner atoms can differ, as well as what the series changes. A route has a start and an end. Each is this route's own local minimum, with the reactants or the products side by side, and their lowest form can lie well under it. A site alone was relaxed once from the clean stack's structure, with no search for lower forms. Against 10 measured activation energies of H₂'s reaction with dangling bonds and of the H's loss, with zero-point terms, HSE06 was 0.35 eV off on average (16% of their size). That missed our marks, but beat predicting no change between like cases. The others' mean misses were: HISS 0.36 eV (17%), r²SCAN 0.39 eV (18%). At the Si and Ge of a channel, its barriers counted from H₂ in the gas were on average 0.33 eV too low (21%), and its energies to free an H atom 0.48 eV too high (18%). Some of the measured barriers count from H₂ dissolved in the oxide, which could move that first error by 0.1 eV (6%) either way. Those are all in Si, SiGe, SiC or SiO₂, and no other material's, passivant's or step's energy was checked. "], "members": [{"member": "a dangling bond on Si, backed by three Si, at H114, 0.6 Å into the Si from interface 1, the upper (001) face of Si under HfSiO₄", "note": "In HSE06 and r²SCAN the end's H₂ is stretched, so it is bound to the site and not free. In r²SCAN another route's start, with the reactants placed otherwise, lies 0.38 eV under this one's, so the barrier from there is that much higher.", "HSE06": 0.5, "HISS": 0.58, "r²SCAN": 0.44}, {"member": "a dangling bond on Si, backed by three Si, at H126, 0.5 Å into the Si from interface 2, the lower (001) face of Si under HfSiO₄", "note": "In HSE06 and r²SCAN the end's H₂ is stretched, so it is bound to the site and not free.", "HSE06": 0.55, "HISS": 0.62, "r²SCAN": 0.51}, {"member": "a dangling bond on Si, backed by two Si and one O, at H108, 0.7 Å into the Si from interface 1, the upper (001) face of Si under HfSiO₄", "note": "In r²SCAN another route's start, with the reactants placed otherwise, lies 0.44 eV under this one's, so the barrier from there is that much higher.", "HSE06": 0.69, "HISS": 0.76, "r²SCAN": 0.65}, {"member": "a dangling bond on Si, backed by two Si and one O, at H120, 0.6 Å into the Si from interface 2, the lower (001) face of Si under HfSiO₄", "HSE06": 0.88, "HISS": 1.05, "r²SCAN": 0.76}], "agreement": {"margin": 0.05, "all methods": {"on_each_member's_sign": {"agree": 4, "disagree": 0}, "on_each_pair's_order": {"agree": 5, "disagree": 0, "too_close_to_tell": 1}}, "HISS against HSE06": {"on_each_member's_sign": {"agree": 4, "disagree": 0}, "on_each_pair's_order": {"agree": 5, "disagree": 0, "too_close_to_tell": 1}, "mean_difference": 0.0975, "mean_absolute_difference_as_percent_of_the_mean_size": 14.9, "mean_absolute_difference_in_changes_between_members_as_percent_of_their_mean_size": 24.2}, "r²SCAN against HSE06": {"on_each_member's_sign": {"agree": 4, "disagree": 0}, "on_each_pair's_order": {"agree": 5, "disagree": 0, "too_close_to_tell": 1}, "mean_difference": -0.065, "mean_absolute_difference_as_percent_of_the_mean_size": 9.9, "mean_absolute_difference_in_changes_between_members_as_percent_of_their_mean_size": 20.3}}}, {"quantity": "the reaction energy, in eV", "methods_and_checks": ["Plane-wave PAW DFT, with waves that fade out about a cutoff of 510 eV and end at 561, the one k-point (¼, ¼, ¼) and 0.01 eV of Gaussian smearing. A learned potential proposed each route, and r²SCAN and HSE06 each relaxed its ends and its elastic band, unless a member's note says otherwise. The other hybrids are single points on HSE06's path, and the other functionals on r²SCAN's. Each member has its own lowest route, so the partner atoms can differ, as well as what the series changes. A route has a start and an end. Each is this route's own local minimum, with the reactants or the products side by side, and their lowest form can lie well under it. A site alone was relaxed once from the clean stack's structure, with no search for lower forms. Against 10 measured activation energies of H₂'s reaction with dangling bonds and of the H's loss, with zero-point terms, HSE06 was 0.35 eV off on average (16% of their size). That missed our marks, but beat predicting no change between like cases. The others' mean misses were: HISS 0.36 eV (17%), r²SCAN 0.39 eV (18%). At the Si and Ge of a channel, its barriers counted from H₂ in the gas were on average 0.33 eV too low (21%), and its energies to free an H atom 0.48 eV too high (18%). Some of the measured barriers count from H₂ dissolved in the oxide, which could move that first error by 0.1 eV (6%) either way. Those are all in Si, SiGe, SiC or SiO₂, and no other material's, passivant's or step's energy was checked. "], "members": [{"member": "a dangling bond on Si, backed by three Si, at H114, 0.6 Å into the Si from interface 1, the upper (001) face of Si under HfSiO₄", "note": "In HSE06 and r²SCAN the end's H₂ is stretched, so it is bound to the site and not free. In r²SCAN another route's start, with the reactants placed otherwise, lies 0.38 eV under this one's, so the barrier from there is that much higher.", "HSE06": 0.28, "HISS": 0.35, "r²SCAN": 0.31}, {"member": "a dangling bond on Si, backed by three Si, at H126, 0.5 Å into the Si from interface 2, the lower (001) face of Si under HfSiO₄", "note": "In HSE06 and r²SCAN the end's H₂ is stretched, so it is bound to the site and not free.", "HSE06": 0.19, "HISS": 0.26, "r²SCAN": 0.22}, {"member": "a dangling bond on Si, backed by two Si and one O, at H108, 0.7 Å into the Si from interface 1, the upper (001) face of Si under HfSiO₄", "note": "In r²SCAN another route's start, with the reactants placed otherwise, lies 0.44 eV under this one's, so the barrier from there is that much higher.", "HSE06": 0.27, "HISS": 0.37, "r²SCAN": 0.27}, {"member": "a dangling bond on Si, backed by two Si and one O, at H120, 0.6 Å into the Si from interface 2, the lower (001) face of Si under HfSiO₄", "HSE06": 0.77, "HISS": 0.95, "r²SCAN": 0.73}], "agreement": {"margin": 0.05, "all methods": {"on_each_member's_sign": {"agree": 4, "disagree": 0}, "on_each_pair's_order": {"agree": 4, "disagree": 0, "too_close_to_tell": 2}}, "HISS against HSE06": {"on_each_member's_sign": {"agree": 4, "disagree": 0}, "on_each_pair's_order": {"agree": 5, "disagree": 0, "too_close_to_tell": 1}, "mean_difference": 0.105, "mean_absolute_difference_as_percent_of_the_mean_size": 27.8, "mean_absolute_difference_in_changes_between_members_as_percent_of_their_mean_size": 20.6}, "r²SCAN against HSE06": {"on_each_member's_sign": {"agree": 4, "disagree": 0}, "on_each_pair's_order": {"agree": 4, "disagree": 0, "too_close_to_tell": 2}, "mean_difference": 0.005, "mean_absolute_difference_as_percent_of_the_mean_size": 6.6, "mean_absolute_difference_in_changes_between_members_as_percent_of_their_mean_size": 13.7}}}]}